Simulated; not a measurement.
{"formula": "K2PbNpCl8", "space_group": "P2/m", "property": "refractive index and optical absorption", "method": {"name": "r²SCAN+rVV10 by independent particles, moved to HSE06's gap, without excitons, local fields, phonons or spin–orbit coupling", "program": "dft", "known_error": "We have no test on magnets, and in our tests on 54 other crystals with direct gaps over 1.2 eV, it missed the refractive index measured below the gap by 3% on average."}, "notes": ["In a magnet one shift for all transitions is crude, and those within an ion's own shell, which colour many such crystals, are missing. With Pb and Np, spin–orbit coupling could lower the edge by anything from almost nothing to about 1.2 eV, and no value from this spectrum is corrected for that. If p, d or f levels of Pb and Np form a band edge, spin–orbit coupling mixes them, which can brighten a weak or forbidden transition, though not one that parity forbids, and can shrink the spread between polarisations. r²SCAN+rVV10 misplaces the f levels of Np, so the transitions from or to them are unreliable.", "Spin–orbit coupling, which is left out, splits a partly filled f shell, and may change the gap and this spectrum markedly.", "The onsets share the error of HSE06's gap. We have no test on such magnets, and in our tests on four magnetic dioxides of actinides HSE06 missed the measured gap by 0.3 eV on average.", "Coordinates of k are in the reciprocal axes of the conventional cell.", "The remaining notes are on the crystal's structure and ground state.", "A partly filled 5f shell has several states in r²SCAN, and a calculation can end in one that is up to 0.1 eV per atom above the lowest, with another gap and another ranking of the magnetic orders.", "The ground state's moments on neptunium are the spins alone, without the orbital moments that spin–orbit coupling brings. The real moments on neptunium, and their order, may be quite different, or they may vanish.", "r²SCAN puts the filled 5f levels of neptunium too high and the empty ones too low, so the real gap may be much wider than r²SCAN's, as it was by 1.5 to 2 eV in our tests of three dioxides.", "r²SCAN+rVV10 can choose the wrong magnetic order, or give one to a crystal that really has none."], "caution": "Some of these results are doubtful; see the notes after them.", "structure": {"cell": {"a": 4.798, "b": 9.687, "c": 7.26, "beta": 91.55}, "sites": [["K", "2i", 0, 0.2475, 0], ["Pb", "1g", 0.5, 0, 0.5], ["Np", "1h", 0.5, 0.5, 0.5], ["Cl", "2m", -0.0043, 0, 0.262], ["Cl", "2n", 0.0062, 0.5, 0.2883], ["Cl", "4o", 0.49, 0.2781, 0.723]], "relaxed_in": "r²SCAN+rVV10", "starting_structure": "a calculated one from the Alexandria database"}, "values": {"refractive_index_at_long_wavelengths": 1.88, "electronic_permittivity": 3.55, "refractive_index_at_589_nm": 1.97, "refractive_index_at_589_nm_by_polarisation": {"at 14° from c": 1.91, "at 15° from a": 1.98, "along b": 2.01}, "birefringence_at_long_wavelengths": 0.057, "birefringence_at_589_nm": 0.099, "abbe_number": null, "onset_of_direct_absorption_at_1_per_μm_eV": 2.46, "onset_above_band_gap_eV": 0.41, "onset_of_direct_absorption_at_10_per_μm_eV": 4.37, "direct_absorption_at_589_nm_per_μm": 0.0098, "efficiency_of_an_ideal_solar_cell_0.5_μm_thick_by_direct_absorption_percent": 11.6}, "ground_state": {"method": "r²SCAN+rVV10", "program": "dft", "energy_above_hull_meV_per_atom": 66, "magnetic_order": "ferromagnetic", "kind_of_order_is_decided_in_this_method": false}, "notes_on_the_results": {"notes": ["Every transition is moved up by 1.01 eV, which makes the least direct gap 2.10 eV, as in HSE06. The band gap in HSE06 is 2.05 eV, and without phonons nothing is absorbed between the two.", "The transition across r²SCAN+rVV10's least direct gap, at the zone-boundary point k = (0.5, 0, −0.5), is forbidden or nearly so: its Kane energy 2|p|²/m is under 0.01 eV. No transition at that point up to 3.0 eV higher has a mean Kane energy of 1 eV.", "Direct absorption that is under 1 per μm, but can still matter in a thick piece, begins at the least direct gap of 2.10 eV.", "Some polarisation reaches 1 per μm at 2.43 eV, and at 2.65 eV all of them do, a spread of 0.23 eV. The first polarisation lies perpendicular to the bc plane and the last at 7° from c, 86° apart.", "Up to 9 eV, the mean ε₂, smoothed by 0.1 eV, has peaks of 0.80 at 3.8 eV and 5.4 at 6.9 eV.", "Light of 589 nm lies above the direct gap, so the index there is the real part of a complex one, which we haven't tested and which can change fast with the wavelength. The mean index rises by 0.0901 from 656 to 486 nm, for an Abbe number of 10.8, which doesn't count, since the crystal absorbs at or near those wavelengths.", "Sunlight (AM1.5G) offers 13.5 mA/cm² above the band gap of 2.05 eV, of which a film 500 nm thick on a mirror, with no reflection at its front, absorbs 7.3 by direct transitions. With only the radiative loss of a perfect absorber with that gap, a film's efficiency would be 11.6%.", "The remaining notes are on the crystal's structure and ground state.", "The crystal's relaxation moved far from the starting structure.", "The magnetic order is undecided, since the lowest states are too close to rank with confidence."]}, "run_times": {"this_property": ["HSE06 single point with band energies, 2 runs (12 atoms, 24 k-points, bands at 4 k-points, spin-polarised): 4.0 to 6.0 min each on 16 vCPUs.", "PBEsol+U single point, 2 runs (12 atoms, 12 k-points, spin-polarised): 18 to 27 s each on 4 vCPUs (Intel Xeon).", "PBEsol+U search for the lowest filling of the orbitals (12 atoms, 12 k-points, spin-polarised, light settings): 51 s on 4 vCPUs (Intel Xeon).", "r²SCAN+rVV10 single point with independent-particle optics, 2 runs (12 atoms, 144 k-points, spin-polarised): 96 s (1 k-point for the optics, 31 empty bands) and 13 min (73 empty bands, k·p interpolation between the k-points) on 16 vCPUs (Intel Xeon).", "Together these used 6.7 vCPU-hours."]}}